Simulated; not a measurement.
{"formula": "Yb6Cl13", "space_group": "C2/c", "property": "orbital make-up of the electronic states", "method": {"name": "r²SCAN, with Löwdin's projections of the states", "program": "our DFT code", "known_error": "In our tests on 61 crystals, our DFT code and VASP agreed within 0.05 eV on a centre and 1 point on a share nine times in ten, but another choice of orbitals often changes a share by 10 to 60% of itself, and typically moves a centre by 0.1 eV, or by 0.3 for an early metal's d and 0.7 for a metal's p."}, "notes": ["Our DFT code projects the states on free atoms' orbitals, made orthogonal by Löwdin's method, and our own script averages over energy, so counts and shares are approximate.", "A shell's centre is the mean energy of the middle 80% of its filled states, over all its element's atoms, and its marks are the means around their 10% and 90% points. Its count includes its share of the bonds, so a formally empty shell has one too.", "Energies are from the Fermi level, and states are counted down to −12 eV, or −17 for Yb 5d and Cl 3p. A shell may have gaps between its marks, so its centre is a mean and needn't be a level. Weight in a distant band can pull a mark far out, and the centre too.", "Densities of states are of both spins, and are converged to about 5%, except beside narrow peaks and in dips. Those at the Fermi level are averaged over about 0.1 eV, so beside a steep edge they take in its tail.", "Most metals' empty p shells aren't projected on, so their neighbours' counts and shares take in part of that weight.", "The d shell of Yb is wide enough to take in part of the neighbours' states, so its weight in the filled states and at the Fermi level can be too high.", "These states are calculated without spin–orbit coupling, which would split Yb 4f.", "The remaining notes are on the crystal's structure and ground state.", "r²SCAN binds trivalent Yb too weakly, by about 0.6 eV for each Yb atom beyond its usual error, and divalent YbCl₂ by 0.4, in our tests against measurement.", "r²SCAN can give a metal moments that are too large, or that the real one lacks, and can choose the wrong order."], "caution": "The crystal's structure or ground state is in some doubt; see the notes after the results.", "values": {"filled_shells": {"Yb 5d": {"electrons_per_atom": 0.9, "centre_eV": -5.77, "lower_mark_eV": -6.8, "upper_mark_eV": -4.5}, "Yb 4f": {"electrons_per_atom": 13.8, "centre_eV": -0.36, "lower_mark_eV": -0.5, "upper_mark_eV": -0.2}, "Cl 3p": {"electrons_per_atom": 5.4, "centre_eV": -5.33, "lower_mark_eV": -6.6, "upper_mark_eV": -4.2}}, "states_at_the_fermi_level_per_eV_per_atom": null, "mean_states_per_eV_per_atom_in_ranges_from_the_fermi_level": {"−1.5 to 0 eV": 2.91, "−0.3 to 0 eV": 4.04, "0 to 0.3 eV": 0.18, "0 to 1.5 eV": 0.035}, "shares_at_the_fermi_level_percent": {"Yb 4f": 99, "Cl 3p": 1}, "states_at_the_fermi_level_per_eV_per_atom_of_its_element": null}, "structure": {"cell": {"a": 41.306, "b": 6.499, "c": 6.957, "beta": 98.49}, "sites": [["Yb", "8f", 0.0394, 0.2319, 0.4883], ["Yb", "8f", 0.121, 0.2259, 0.1534], ["Yb", "8f", 0.2044, 0.2254, 0.6207], ["Cl", "4e", 0, 0.9364, 0.25], ["Cl", "8f", 0.0336, 0.3818, 0.1224], ["Cl", "8f", 0.0802, 0.0611, 0.8196], ["Cl", "8f", 0.1044, 0.4044, 0.4826], ["Cl", "8f", 0.1618, 0.0556, 0.899], ["Cl", "8f", 0.1795, 0.4324, 0.2816], ["Cl", "8f", 0.2427, 0.0186, 0.3834]], "relaxed_in": "r²SCAN", "starting_structure": "a calculated one from the Materials Project"}, "ground_state": {"method": "r²SCAN", "program": "our DFT code", "energy_above_hull_meV_per_atom": 0, "magnetic_order": "ferromagnetic", "kind_of_order_is_decided_in_this_method": false}, "notes_on_the_results": {"notes": ["No value is given for the states at the Fermi level, since the states vary too steeply with energy there for an average to describe them.", "Within 1.5 eV of the Fermi level the density of states, per eV and atom and averaged over about 0.1 eV, is highest (14.10) at −0.40 eV. It stays above half of that from −0.53 to −0.28 eV. Within 1.5 eV of the Fermi level it is lowest (0.000) at +1.15 eV.", "The remaining notes are on the crystal's structure and ground state.", "The crystal's relaxation began in space group P-1 with 38 atoms in the primitive cell, and ended within 0.03 Å of the higher symmetry of space group C2/c.", "The magnetic order is undecided, since the lowest states are too close to rank with confidence.", "The ground state's Fermi level lies less than 0.1 eV below a gap of about 2.2 eV, with 2 holes between them for every 38 atoms. r²SCAN puts ytterbium's filled 4f states too high, which often closes a gap, and then makes its magnetic order unreliable. In that functional the crystal's electrons nearly fill whole bands, so the real one may well be a semiconductor.", "Spin–orbit coupling takes the ground state's largest spin moment from 0.17 to 0.08 μB.", "Its moment on Yb probably comes from its 4f states lying too high, since divalent Yb has none."]}, "run_times": {"this_property": ["Our DFT code, r²SCAN single point with density of states, with its SCF unconverged (38 atoms, 90 k-points, 400-point k-mesh for the density of states, spin-polarised): 43 min on 16 vCPUs (Intel Xeon).", "Our DFT code, r²SCAN single point with density of states, with its SCF unconverged (38 atoms, 216 k-points, 400-point k-mesh for the density of states, spin-polarised): 35 min on 32 vCPUs (Intel Xeon).", "Our DFT code, r²SCAN single point with density of states, 2 runs (38 atoms, 400-point k-mesh for the density of states, spin-polarised): 71 min (216 k-points) and 4.5 h (90 k-points) on 32 vCPUs (Intel Xeon).", "Our DFT code, r²SCAN single point with density of states, out of memory (38 atoms, 216 k-points, 400-point k-mesh for the density of states, spin-polarised): 4 s on 32 vCPUs (Intel Xeon).", "Together these used 214 vCPU-hours."]}}